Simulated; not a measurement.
{"formula": "FeRuSb4", "space_group": "P2/m", "property": "altermagnetism and spin splitting", "method": {"name": "r²SCAN", "program": "dft", "known_error": "Its classing of a given order agreed with a second analysis for all 137 antiferromagnets in our tests, so it is as sure as the calculated order and structure."}, "notes": ["The values leave out spin–orbit coupling.", "The remaining notes are on the crystal's structure and ground state.", "r²SCAN puts the magnetic metals Cr, Fe and Co too low in energy beside many of their compounds, so one that has been made can seem unstable, most of all where that element is among its competing phases.", "r²SCAN can give a metal moments that are too large, or that the real one lacks, and can choose the wrong order."], "values": {"is_altermagnet": false, "largest_spin_moment_within_a_sphere_μB": 1.68}, "structure": {"cell": {"a": 5.898, "b": 3.237, "c": 6.633, "beta": 89.82}, "sites": [["Fe", "1a", 0, 0, 0], ["Ru", "1h", 0.5, 0.5, 0.5], ["Sb", "2m", 0.1817, 0, 0.6458], ["Sb", "2n", 0.3089, 0.5, 0.1392]], "relaxed_in": "r²SCAN", "starting_structure": "a calculated one from the Open Quantum Materials Database"}, "ground_state": {"method": "r²SCAN", "program": "dft", "energy_above_hull_meV_per_atom": 44, "magnetic_order": "antiferromagnetic"}, "notes_on_the_results": {"notes": ["In the calculated order, spins are opposed in all of the Fe–Fe pairs at 3.24 Å. The real crystal's pattern can be another.", "It isn't an altermagnet, since a translation takes one spin's atoms to the other's, which makes the two spins' bands the same at every k-point. None of the orders that were searched is one."]}}